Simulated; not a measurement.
{"material": "amorphous Hf₀.₅Pr₀.₅O₁.₂₇N₀.₃₂ on GaN", "family": "amorphous insulators on GaN and silicon carbide", "design": {"channel": "GaN", "host": "Hf", "guest": "Pr", "share": 0.5, "nitrogen": 0.2}, "what": "one periodic stack of amorphous Hf₀.₅Pr₀.₅O₁.₂₇N₀.₃₂ and GaN(0001), with two interfaces", "formula": "Ga120Hf20Pr20H18N134O58", "method": "Quenched from the melt with the learned potential PET-MAD, and partly relaxed in r²SCAN (our DFT code) with the channel's inner planes held. The barriers use this stack's line-up, HSE06 edges for the channel, and dielectric-dependent PBE0 edges for the vibrating glass. The channel is two mirrored halves, whose backs are capped with hydrogen and face each other across a gap.", "check_against_measurements": {"summary": "Barriers for holes were compared with 18 photoemission values from three groups, mostly of simple oxides on GaN. A change of insulator within one group's values was 0.63 eV off, against 1.03 eV for predicting no change, but among the metal oxides alone it was hardly better than predicting no change. Barriers for electrons failed the same check (1.6 eV off, no better than no change), and oxynitrides, the interface's own dipole and the other properties are unchecked.", "properties": {"barrier for holes": {"bar": "missed, with an error in a change of 0.63 eV, where 0.5 was allowed and predicting no change gives 1.03", "least_change_taken_as_resolved": "0.65 eV"}}, "failed": {"barrier for electrons": "an error in a change of 1.63 eV, against a bar of 0.50 and 1.60 for predicting no change"}}, "known_limit": "Against 12 measured cases on GaN and SiC, ten of this method's conduction edges were within about 0.8 eV, as often high as low. MgO's was about 3 eV too low, and that of an oxide of Al and Ti 1.5 eV too high. So a change in the barrier for electrons between insulators was no better than predicting none. Where our DFT code holds a lanthanide's 4f shell in the core, it uses pslibrary's PAW files with an added f projector. That projector was set by agreement with VASP, so a repeat in VASP isn't wholly independent.", "caveats": ["The learned potential treated Pr as La. DFT has Pr with its 4f shell in the core, so the edges leave out any 4f levels.", "By our own rule, a cell is partly crystallised if its cations' strongest Bragg peak is over half a perfect crystal's. Glassy ones have 0.15 to 0.4 of it, and some lie between.", "The hybrid's gaps of these glasses can miss those of real films by about 2 eV either way. Silica's is 9.9 eV against a measured 8.9 (Afanas'ev and Stesmans, 2000), and MgO's barriers on GaN are 2.3 eV for holes and 0.1 for electrons, against a measured 1.2 and 2.8 (Supardan and colleagues, 2019)."], "against_photoemission": "This very pair wasn't compared. In the check's HfO₂ on GaN, the barrier for holes is 0.31 eV above the median of 2 series of measurements (whose values span 1.3 eV). Nitrogen moves the valence edge, and this design may miss by another amount.", "quench_ps": 13.8, "partly_crystallised": false, "strongest_bragg_peak_of_the_cations": 0.228, "barriers_ev": {"electrons": 1.45, "holes": -0.324}, "r2scan_gap_at_one_k_point_ev": 1.717, "largest_force_left_ev_angstrom": 0.114, "structure_from_learned_potential": {"lattice_angstrom": [[9.567, 5.524, 0.0], [-9.567, 5.524, 0.0], [0.0, 0.0, 47.438]], "sites_fractional": [["Ga", 0.0056, 0.5079, 0.5931], ["Ga", 0.1654, 0.8299, 0.5804], ["Ga", 0.0047, 0.0048, 0.5921], ["Ga", 0.1688, 0.336, 0.591], ["Ga", 0.3412, 0.67, 0.5911], ["Ga", 0.3323, 0.1621, 0.5937], ["Ga", 0.501, 0.4984, 0.5899], ["Ga", 0.6724, 0.8344, 0.5923], ["Ga", 0.5034, 0.9994, 0.5915], ["Ga", 0.671, 0.3382, 0.593], ["Ga", 0.8339, 0.6651, 0.5914], ["Ga", 0.835, 0.1703, 0.5907], ["N", 0.1742, 0.6672, 0.5762], ["N", 0.3349, 0.9992, 0.5776], ["N", 0.1704, 0.1686, 0.5787], ["N", 0.3345, 0.5009, 0.5775], ["N", 0.5071, 0.8353, 0.578], ["N", 0.4987, 0.3284, 0.5788], ["N", 0.6693, 0.6673, 0.5778], ["N", 0.8368, 0.0019, 0.5785], ["N", 0.6671, 0.1689, 0.5787], ["N", 0.8375, 0.5021, 0.5779], ["N", 0.9998, 0.8358, 0.5776], ["N", 0.0017, 0.3381, 0.5783], ["Ga", 0.1673, 0.6633, 0.5351], ["Ga", 0.3367, 0.0033, 0.5356], ["Ga", 0.1676, 0.1671, 0.5371], ["Ga", 0.3334, 0.4998, 0.5364], ["Ga", 0.5012, 0.8335, 0.5368], ["Ga", 0.5002, 0.3325, 0.5372], ["Ga", 0.6668, 0.667, 0.5366], ["Ga", 0.8332, 0.0001, 0.5369], ["Ga", 0.6671, 0.1677, 0.5371], ["Ga", 0.8337, 0.4998, 0.537], ["Ga", 0.9968, 0.8337, 0.5355], ["Ga", 0.0002, 0.3341, 0.537], ["N", 0.0, 0.5, 0.5232], ["N", 0.1667, 0.8333, 0.5232], ["N", 0.0, 0.0, 0.5232], ["N", 0.1667, 0.3333, 0.5232], ["N", 0.3333, 0.6667, 0.5232], ["N", 0.3333, 0.1667, 0.5232], ["N", 0.5, 0.5, 0.5232], ["N", 0.6667, 0.8333, 0.5232], ["N", 0.5, 0.0, 0.5232], ["N", 0.6667, 0.3333, 0.5232], ["N", 0.8333, 0.6667, 0.5232], ["N", 0.8333, 0.1667, 0.5232], ["Ga", 0.0, 0.5, 0.482], ["Ga", 0.1667, 0.8333, 0.482], ["Ga", 0.0, 0.0, 0.482], ["Ga", 0.1667, 0.3333, 0.482], ["Ga", 0.3333, 0.6667, 0.482], ["Ga", 0.3333, 0.1667, 0.482], ["Ga", 0.5, 0.5, 0.482], ["Ga", 0.6667, 0.8333, 0.482], ["Ga", 0.5, 0.0, 0.482], ["Ga", 0.6667, 0.3333, 0.482], ["Ga", 0.8333, 0.6667, 0.482], ["Ga", 0.8333, 0.1667, 0.482], ["N", 0.1667, 0.6667, 0.4685], ["N", 0.3333, 1.0, 0.4685], ["N", 0.1667, 0.1667, 0.4685], ["N", 0.3333, 0.5, 0.4685], ["N", 0.5, 0.8333, 0.4685], ["N", 0.5, 0.3333, 0.4685], ["N", 0.6667, 0.6667, 0.4685], ["N", 0.8333, 1.0, 0.4685], ["N", 0.6667, 0.1667, 0.4685], ["N", 0.8333, 0.5, 0.4685], ["N", 0.0, 0.8333, 0.4685], ["N", 1.0, 0.3333, 0.4685], ["Ga", 0.1667, 0.6667, 0.4272], ["Ga", 0.3333, 1.0, 0.4272], ["Ga", 0.1667, 0.1667, 0.4272], ["Ga", 0.3333, 0.5, 0.4272], ["Ga", 0.5, 0.8333, 0.4272], ["Ga", 0.5, 0.3333, 0.4272], ["Ga", 0.6667, 0.6667, 0.4272], ["Ga", 0.8333, 1.0, 0.4272], ["Ga", 0.6667, 0.1667, 0.4272], ["Ga", 0.8333, 0.5, 0.4272], ["Ga", 0.0, 0.8333, 0.4272], ["Ga", 1.0, 0.3333, 0.4272], ["N", 0.0, 0.5, 0.4137], ["N", 0.1667, 0.8333, 0.4137], ["N", 0.0, 0.0, 0.4137], ["N", 0.1667, 0.3333, 0.4137], ["N", 0.3333, 0.6667, 0.4137], ["N", 0.3333, 0.1667, 0.4137], ["N", 0.5, 0.5, 0.4137], ["N", 0.6667, 0.8333, 0.4137], ["N", 0.5, 0.0, 0.4137], ["N", 0.6667, 0.3333, 0.4137], ["N", 0.8333, 0.6667, 0.4137], ["N", 0.8333, 0.1667, 0.4137], ["Ga", 0.0, 0.5, 0.3725], ["Ga", 0.1667, 0.8333, 0.3725], ["Ga", 0.0, 0.0, 0.3725], ["Ga", 0.1667, 0.3333, 0.3725], ["Ga", 0.3333, 0.6667, 0.3725], ["Ga", 0.3333, 0.1667, 0.3725], ["Ga", 0.5, 0.5, 0.3725], ["Ga", 0.6667, 0.8333, 0.3725], ["Ga", 0.5, 0.0, 0.3725], ["Ga", 0.6667, 0.3333, 0.3725], ["Ga", 0.8333, 0.6667, 0.3725], ["Ga", 0.8333, 0.1667, 0.3725], ["N", 0.1667, 0.6667, 0.359], ["N", 0.3333, 1.0, 0.359], ["N", 0.1667, 0.1667, 0.359], ["N", 0.3333, 0.5, 0.359], ["N", 0.5, 0.8333, 0.359], ["N", 0.5, 0.3333, 0.359], ["N", 0.6667, 0.6667, 0.359], ["N", 0.8333, 1.0, 0.359], ["N", 0.6667, 0.1667, 0.359], ["N", 0.8333, 0.5, 0.359], ["N", 0.0, 0.8333, 0.359], ["N", 1.0, 0.3333, 0.359], ["H", 0.3333, 1.0, 0.3375], ["H", 0.1667, 0.1667, 0.3375], ["H", 0.3333, 0.5, 0.3375], ["H", 0.5, 0.8333, 0.3375], ["H", 0.6667, 0.6667, 0.3375], ["H", 0.6667, 0.1667, 0.3375], ["H", 0.8333, 0.5, 0.3375], ["H", 0.0, 0.8333, 0.3375], ["H", 1.0, 0.3333, 0.3375], ["Ga", 0.9825, 0.488, 0.9953], ["Ga", 0.1666, 0.8286, 0.9989], ["Ga", 0.9995, 0.9927, 1.0], ["Ga", 0.1638, 0.334, 0.9996], ["Ga", 0.3252, 0.657, 0.9978], ["Ga", 0.3321, 0.1665, 0.0071], ["Ga", 0.497, 0.4953, 0.0007], ["Ga", 0.6641, 0.8287, 0.9974], ["Ga", 0.5001, 0.0031, 0.0084], ["Ga", 0.6492, 0.318, 0.9977], ["Ga", 0.826, 0.6589, 0.007], ["Ga", 0.8272, 0.1613, 0.9989], ["N", 0.1564, 0.6566, 0.0108], ["N", 0.3291, 0.9972, 0.015], ["N", 0.163, 0.1634, 0.0139], ["N", 0.3303, 0.497, 0.0138], ["N", 0.4946, 0.8301, 0.0122], ["N", 0.4965, 0.3306, 0.0158], ["N", 0.6633, 0.6665, 0.0143], ["N", 0.831, 0.9932, 0.0126], ["N", 0.6678, 0.1661, 0.0157], ["N", 0.8192, 0.4882, 0.0129], ["N", 0.9984, 0.8259, 0.0131], ["N", 0.994, 0.3311, 0.0127], ["Ga", 0.1648, 0.6638, 0.0532], ["Ga", 0.3316, 0.9988, 0.0568], ["Ga", 0.1649, 0.1672, 0.0555], ["Ga", 0.3325, 0.4993, 0.0546], ["Ga", 0.4994, 0.8303, 0.0548], ["Ga", 0.5018, 0.3347, 0.0561], ["Ga", 0.6651, 0.6671, 0.0556], ["Ga", 0.8325, 0.9993, 0.054], ["Ga", 0.6695, 0.169, 0.0561], ["Ga", 0.8325, 0.4965, 0.0547], ["Ga", 0.0011, 0.8339, 0.0553], ["Ga", 0.9992, 0.3337, 0.0538], ["N", 0.0, 0.5, 0.0682], ["N", 0.1667, 0.8333, 0.0682], ["N", 0.0, 0.0, 0.0682], ["N", 0.1667, 0.3333, 0.0682], ["N", 0.3333, 0.6667, 0.0682], ["N", 0.3333, 0.1667, 0.0682], ["N", 0.5, 0.5, 0.0682], ["N", 0.6667, 0.8333, 0.0682], ["N", 0.5, 0.0, 0.0682], ["N", 0.6667, 0.3333, 0.0682], ["N", 0.8333, 0.6667, 0.0682], ["N", 0.8333, 0.1667, 0.0682], ["Ga", 0.0, 0.5, 0.1095], ["Ga", 0.1667, 0.8333, 0.1095], ["Ga", 0.0, 0.0, 0.1095], ["Ga", 0.1667, 0.3333, 0.1095], ["Ga", 0.3333, 0.6667, 0.1095], ["Ga", 0.3333, 0.1667, 0.1095], ["Ga", 0.5, 0.5, 0.1095], ["Ga", 0.6667, 0.8333, 0.1095], ["Ga", 0.5, 0.0, 0.1095], ["Ga", 0.6667, 0.3333, 0.1095], ["Ga", 0.8333, 0.6667, 0.1095], ["Ga", 0.8333, 0.1667, 0.1095], ["N", 0.1667, 0.6667, 0.123], ["N", 0.3333, 1.0, 0.123], ["N", 0.1667, 0.1667, 0.123], ["N", 0.3333, 0.5, 0.123], ["N", 0.5, 0.8333, 0.123], ["N", 0.5, 0.3333, 0.123], ["N", 0.6667, 0.6667, 0.123], ["N", 0.8333, 1.0, 0.123], ["N", 0.6667, 0.1667, 0.123], ["N", 0.8333, 0.5, 0.123], ["N", 0.0, 0.8333, 0.123], ["N", 1.0, 0.3333, 0.123], ["Ga", 0.1667, 0.6667, 0.1642], ["Ga", 0.3333, 1.0, 0.1642], ["Ga", 0.1667, 0.1667, 0.1642], ["Ga", 0.3333, 0.5, 0.1642], ["Ga", 0.5, 0.8333, 0.1642], ["Ga", 0.5, 0.3333, 0.1642], ["Ga", 0.6667, 0.6667, 0.1642], ["Ga", 0.8333, 1.0, 0.1642], ["Ga", 0.6667, 0.1667, 0.1642], ["Ga", 0.8333, 0.5, 0.1642], ["Ga", 0.0, 0.8333, 0.1642], ["Ga", 1.0, 0.3333, 0.1642], ["N", 0.0, 0.5, 0.1777], ["N", 0.1667, 0.8333, 0.1777], ["N", 0.0, 0.0, 0.1777], ["N", 0.1667, 0.3333, 0.1777], ["N", 0.3333, 0.6667, 0.1777], ["N", 0.3333, 0.1667, 0.1777], ["N", 0.5, 0.5, 0.1777], ["N", 0.6667, 0.8333, 0.1777], ["N", 0.5, 0.0, 0.1777], ["N", 0.6667, 0.3333, 0.1777], ["N", 0.8333, 0.6667, 0.1777], ["N", 0.8333, 0.1667, 0.1777], ["Ga", 0.0, 0.5, 0.219], ["Ga", 0.1667, 0.8333, 0.219], ["Ga", 0.0, 0.0, 0.219], ["Ga", 0.1667, 0.3333, 0.219], ["Ga", 0.3333, 0.6667, 0.219], ["Ga", 0.3333, 0.1667, 0.219], ["Ga", 0.5, 0.5, 0.219], ["Ga", 0.6667, 0.8333, 0.219], ["Ga", 0.5, 0.0, 0.219], ["Ga", 0.6667, 0.3333, 0.219], ["Ga", 0.8333, 0.6667, 0.219], ["Ga", 0.8333, 0.1667, 0.219], ["N", 0.1667, 0.6667, 0.2325], ["N", 0.3333, 1.0, 0.2325], ["N", 0.1667, 0.1667, 0.2325], ["N", 0.3333, 0.5, 0.2325], ["N", 0.5, 0.8333, 0.2325], ["N", 0.5, 0.3333, 0.2325], ["N", 0.6667, 0.6667, 0.2325], ["N", 0.8333, 1.0, 0.2325], ["N", 0.6667, 0.1667, 0.2325], ["N", 0.8333, 0.5, 0.2325], ["N", 0.0, 0.8333, 0.2325], ["N", 1.0, 0.3333, 0.2325], ["H", 0.3333, 1.0, 0.254], ["H", 0.1667, 0.1667, 0.254], ["H", 0.3333, 0.5, 0.254], ["H", 0.5, 0.8333, 0.254], ["H", 0.6667, 0.6667, 0.254], ["H", 0.6667, 0.1667, 0.254], ["H", 0.8333, 0.5, 0.254], ["H", 0.0, 0.8333, 0.254], ["H", 1.0, 0.3333, 0.254], ["O", 0.4809, 0.9793, 0.6298], ["Pr", 0.3583, 0.6621, 0.8654], ["N", 0.1858, 0.6585, 0.6869], ["Pr", 0.4867, 0.3207, 0.6583], ["O", 0.0392, 0.273, 0.7307], ["Hf", 0.9891, 0.19, 0.6533], ["O", 0.2158, 0.0738, 0.8681], ["O", 0.3456, 0.5098, 0.6766], ["N", 0.8076, 0.1448, 0.9596], ["O", 0.4745, 0.8766, 0.85], ["O", 0.4081, 0.0599, 0.8255], ["O", 0.1941, 0.6998, 0.7827], ["Pr", 0.7367, 0.5016, 0.7444], ["O", 0.1522, 0.3751, 0.7783], ["O", 0.8556, 0.689, 0.6299], ["O", 0.2951, 0.1805, 0.9268], ["Pr", 0.0515, 0.625, 0.8223], ["Pr", 0.6432, 0.0557, 0.6662], ["O", 0.4816, 0.7597, 0.9088], ["O", 0.3052, 0.581, 0.7321], ["O", 0.8589, 0.0111, 0.6764], ["Pr", 0.3993, 0.9189, 0.7868], ["N", 0.5799, 0.2375, 0.962], ["O", 0.4947, 0.7608, 0.7913], ["O", 0.032, 0.2848, 0.86], ["Pr", 0.5204, 0.9316, 0.9392], ["O", 0.7656, 0.9042, 0.7654], ["O", 0.642, 0.0763, 0.7923], ["Hf", 0.0701, 0.3224, 0.8185], ["O", 0.6864, 0.2884, 0.7587], ["O", 0.3597, 0.2233, 0.7913], ["N", 0.3351, 0.8999, 0.7387], ["O", 0.1553, 0.3376, 0.6303], ["Pr", 0.6862, 0.9511, 0.8264], ["Pr", 0.0771, 0.7976, 0.7305], ["Hf", 0.0887, 0.4606, 0.7145], ["N", 0.6646, 0.3872, 0.909], ["O", 0.9127, 0.4644, 0.9587], ["O", 0.0313, 0.8341, 0.9077], ["Pr", 0.9463, 0.8757, 0.8639], ["O", 0.6478, 0.4997, 0.7946], ["Hf", 0.8745, 0.8426, 0.6551], ["Pr", 0.2228, 0.273, 0.8851], ["O", 0.6146, 0.6465, 0.7413], ["N", 0.4565, 0.4748, 0.9048], ["O", 0.7188, 0.1695, 0.8508], ["O", 0.8793, 0.7273, 0.7643], ["Pr", 0.4874, 0.0795, 0.8725], ["O", 0.9139, 0.35, 0.9059], ["Hf", 0.6112, 0.4873, 0.8771], ["Pr", 0.8709, 0.523, 0.6616], ["Pr", 0.8309, 0.1699, 0.7581], ["O", 0.963, 0.1124, 0.8003], ["O", 0.4301, 0.5104, 0.7827], ["Pr", 0.9628, 0.5887, 0.9038], ["O", 0.682, 0.0512, 0.7213], ["O", 0.1198, 0.6504, 0.8684], ["O", 0.2474, 0.285, 0.8329], ["Hf", 0.9504, 0.9211, 0.7864], ["O", 0.4032, 0.9603, 0.6839], ["N", 0.0477, 0.5666, 0.6307], ["N", 0.0778, 0.9095, 0.8171], ["O", 0.9543, 0.5178, 0.7284], ["Hf", 0.6362, 0.6916, 0.7829], ["N", 0.0148, 0.3584, 0.6767], ["O", 0.1441, 0.3161, 0.9614], ["N", 0.2152, 0.5374, 0.8239], ["O", 0.8349, 0.1671, 0.6303], ["O", 0.8131, 0.9812, 0.8669], ["Hf", 0.2876, 0.5796, 0.7839], ["O", 0.6327, 0.8005, 0.9591], ["Hf", 0.1785, 0.5229, 0.6529], ["O", 0.0086, 0.0134, 0.632], ["O", 0.5341, 0.8003, 0.6886], ["Hf", 0.4516, 0.4131, 0.8163], ["Hf", 0.3611, 0.7807, 0.7089], ["O", 0.4996, 0.5003, 0.6286], ["Pr", 0.5085, 0.1428, 0.724], ["N", 0.5167, 0.4879, 0.9627], ["Hf", 0.7617, 0.2884, 0.9371], ["Hf", 0.2488, 0.0933, 0.8257], ["Pr", 0.7463, 0.8677, 0.7168], ["Hf", 0.9867, 0.1485, 0.9464], ["O", 0.9197, 0.3779, 0.8098], ["O", 0.6824, 0.8245, 0.6322], ["O", 0.0001, 0.1369, 0.906], ["Pr", 0.2288, 0.246, 0.7521], ["O", 0.6824, 0.3649, 0.6313], ["O", 0.354, 0.959, 0.9117], ["N", 0.6354, 0.6165, 0.6828], ["O", 0.5342, 0.3299, 0.8478], ["O", 0.3411, 0.6505, 0.9596], ["Pr", 0.6719, 0.2824, 0.8106], ["Hf", 0.8511, 0.1743, 0.8814], ["Hf", 0.4965, 0.3389, 0.9359], ["O", 0.0248, 0.0017, 0.9614], ["O", 0.7771, 0.8002, 0.8145], ["Hf", 0.4662, 0.5284, 0.711], ["O", 0.6683, 0.1081, 0.9082], ["N", 0.9715, 0.7993, 0.6861], ["Pr", 0.2585, 0.8883, 0.6483], ["O", 0.8151, 0.63, 0.8709], ["O", 0.3234, 0.126, 0.6323], ["O", 0.2125, 0.8718, 0.9623], ["O", 0.0846, 0.0029, 0.7529], ["Hf", 0.4808, 0.6221, 0.9384], ["O", 0.6295, 0.2529, 0.6847], ["Hf", 0.1957, 0.9684, 0.9291], ["O", 0.5118, 0.5631, 0.8459], ["O", 0.3564, 0.6709, 0.6306], ["N", 0.4333, 0.3362, 0.7189], ["Hf", 0.5239, 0.6585, 0.6534]]}, "structure_after_r2scan": {"lattice_angstrom": [[9.567, 5.524, 0.0], [-9.567, 5.524, 0.0], [0.0, 0.0, 47.438]], "sites_fractional": [["Ga", 0.0085, 0.5133, 0.5938], ["Ga", 0.1653, 0.8288, 0.5823], ["Ga", 0.0076, 0.009, 0.592], ["Ga", 0.1702, 0.3395, 0.5913], ["Ga", 0.3432, 0.6715, 0.591], ["Ga", 0.3352, 0.1646, 0.5944], ["Ga", 0.5012, 0.4985, 0.5902], ["Ga", 0.6729, 0.8343, 0.5931], ["Ga", 0.5077, 0.002, 0.5919], ["Ga", 0.6744, 0.3424, 0.5939], ["Ga", 0.8356, 0.6673, 0.592], ["Ga", 0.8363, 0.1726, 0.5913], ["N", 0.1773, 0.6691, 0.5758], ["N", 0.3359, 0.9992, 0.5783], ["N", 0.1735, 0.1724, 0.5787], ["N", 0.336, 0.5026, 0.5773], ["N", 0.5097, 0.8371, 0.578], ["N", 0.5014, 0.33, 0.5788], ["N", 0.67, 0.668, 0.578], ["N", 0.8374, 0.0032, 0.5789], ["N", 0.6696, 0.1724, 0.5788], ["N", 0.8398, 0.5056, 0.578], ["N", 0.0019, 0.8386, 0.5777], ["N", 0.0025, 0.3406, 0.5785], ["Ga", 0.1676, 0.664, 0.5353], ["Ga", 0.3362, 0.0026, 0.5364], ["Ga", 0.1683, 0.168, 0.5374], ["Ga", 0.3334, 0.5001, 0.5366], ["Ga", 0.5017, 0.8337, 0.5371], ["Ga", 0.5006, 0.3325, 0.5376], ["Ga", 0.6669, 0.6671, 0.5371], ["Ga", 0.8331, 0.0002, 0.5374], ["Ga", 0.6675, 0.1685, 0.5375], ["Ga", 0.834, 0.5002, 0.5373], ["Ga", 0.9975, 0.8339, 0.536], ["Ga", 0.0002, 0.3347, 0.5374], ["N", 0.0, 0.5, 0.5232], ["N", 0.1667, 0.8333, 0.5232], ["N", 0.0, 0.0, 0.5232], ["N", 0.1667, 0.3333, 0.5232], ["N", 0.3333, 0.6667, 0.5232], ["N", 0.3333, 0.1667, 0.5232], ["N", 0.5, 0.5, 0.5232], ["N", 0.6667, 0.8333, 0.5232], ["N", 0.5, 0.0, 0.5232], ["N", 0.6667, 0.3333, 0.5232], ["N", 0.8333, 0.6667, 0.5232], ["N", 0.8333, 0.1667, 0.5232], ["Ga", 0.0, 0.5, 0.482], ["Ga", 0.1667, 0.8333, 0.482], ["Ga", 0.0, 0.0, 0.482], ["Ga", 0.1667, 0.3333, 0.482], ["Ga", 0.3333, 0.6667, 0.482], ["Ga", 0.3333, 0.1667, 0.482], ["Ga", 0.5, 0.5, 0.482], ["Ga", 0.6667, 0.8333, 0.482], ["Ga", 0.5, 0.0, 0.482], ["Ga", 0.6667, 0.3333, 0.482], ["Ga", 0.8333, 0.6667, 0.482], ["Ga", 0.8333, 0.1667, 0.482], ["N", 0.1667, 0.6667, 0.4685], ["N", 0.3333, 1.0, 0.4685], ["N", 0.1667, 0.1667, 0.4685], ["N", 0.3333, 0.5, 0.4685], ["N", 0.5, 0.8333, 0.4685], ["N", 0.5, 0.3333, 0.4685], ["N", 0.6667, 0.6667, 0.4685], ["N", 0.8333, 1.0, 0.4685], ["N", 0.6667, 0.1667, 0.4685], ["N", 0.8333, 0.5, 0.4685], ["N", 0.0, 0.8333, 0.4685], ["N", 1.0, 0.3333, 0.4685], ["Ga", 0.1667, 0.6667, 0.4272], ["Ga", 0.3333, 1.0, 0.4272], ["Ga", 0.1667, 0.1667, 0.4272], ["Ga", 0.3333, 0.5, 0.4272], ["Ga", 0.5, 0.8333, 0.4272], ["Ga", 0.5, 0.3333, 0.4272], ["Ga", 0.6667, 0.6667, 0.4272], ["Ga", 0.8333, 1.0, 0.4272], ["Ga", 0.6667, 0.1667, 0.4272], ["Ga", 0.8333, 0.5, 0.4272], ["Ga", 0.0, 0.8333, 0.4272], ["Ga", 1.0, 0.3333, 0.4272], ["N", 0.0, 0.5, 0.4137], ["N", 0.1667, 0.8333, 0.4137], ["N", 0.0, 0.0, 0.4137], ["N", 0.1667, 0.3333, 0.4137], ["N", 0.3333, 0.6667, 0.4137], ["N", 0.3333, 0.1667, 0.4137], ["N", 0.5, 0.5, 0.4137], ["N", 0.6667, 0.8333, 0.4137], ["N", 0.5, 0.0, 0.4137], ["N", 0.6667, 0.3333, 0.4137], ["N", 0.8333, 0.6667, 0.4137], ["N", 0.8333, 0.1667, 0.4137], ["Ga", 0.0, 0.5, 0.3725], ["Ga", 0.1667, 0.8333, 0.3725], ["Ga", 0.0, 0.0, 0.3725], ["Ga", 0.1667, 0.3333, 0.3725], ["Ga", 0.3333, 0.6667, 0.3725], ["Ga", 0.3333, 0.1667, 0.3725], ["Ga", 0.5, 0.5, 0.3725], ["Ga", 0.6667, 0.8333, 0.3725], ["Ga", 0.5, 0.0, 0.3725], ["Ga", 0.6667, 0.3333, 0.3725], ["Ga", 0.8333, 0.6667, 0.3725], ["Ga", 0.8333, 0.1667, 0.3725], ["N", 0.1667, 0.6667, 0.359], ["N", 0.3333, 1.0, 0.359], ["N", 0.1667, 0.1667, 0.359], ["N", 0.3333, 0.5, 0.359], ["N", 0.5, 0.8333, 0.359], ["N", 0.5, 0.3333, 0.359], ["N", 0.6667, 0.6667, 0.359], ["N", 0.8333, 1.0, 0.359], ["N", 0.6667, 0.1667, 0.359], ["N", 0.8333, 0.5, 0.359], ["N", 0.0, 0.8333, 0.359], ["N", 1.0, 0.3333, 0.359], ["H", 0.3333, 1.0, 0.3375], ["H", 0.1667, 0.1667, 0.3375], ["H", 0.3333, 0.5, 0.3375], ["H", 0.5, 0.8333, 0.3375], ["H", 0.6667, 0.6667, 0.3375], ["H", 0.6667, 0.1667, 0.3375], ["H", 0.8333, 0.5, 0.3375], ["H", 0.0, 0.8333, 0.3375], ["H", 1.0, 0.3333, 0.3375], ["Ga", 0.9793, 0.4855, 0.9954], ["Ga", 0.1668, 0.829, 0.9991], ["Ga", 0.9974, 0.9919, 0.0005], ["Ga", 0.1639, 0.3349, 0.9992], ["Ga", 0.3276, 0.6622, 0.9974], ["Ga", 0.3314, 0.1667, 0.0055], ["Ga", 0.4983, 0.494, 0.0006], ["Ga", 0.6608, 0.829, 0.9971], ["Ga", 0.5044, 0.0303, 0.9986], ["Ga", 0.6498, 0.3177, 0.9983], ["Ga", 0.8254, 0.6612, 0.0065], ["Ga", 0.8254, 0.1586, 0.9992], ["N", 0.1553, 0.6552, 0.0108], ["N", 0.3282, 0.9982, 0.0143], ["N", 0.1628, 0.1647, 0.0137], ["N", 0.3318, 0.4992, 0.0133], ["N", 0.495, 0.8423, 0.0097], ["N", 0.4964, 0.3298, 0.016], ["N", 0.6617, 0.6667, 0.0143], ["N", 0.8292, 0.9913, 0.0131], ["N", 0.6721, 0.17, 0.0161], ["N", 0.8194, 0.4908, 0.0128], ["N", 0.9985, 0.8263, 0.0135], ["N", 0.9942, 0.3307, 0.0125], ["Ga", 0.1646, 0.6635, 0.053], ["Ga", 0.3337, 0.9991, 0.0554], ["Ga", 0.1657, 0.1674, 0.0551], ["Ga", 0.3327, 0.4999, 0.0542], ["Ga", 0.4993, 0.8355, 0.0527], ["Ga", 0.5012, 0.334, 0.056], ["Ga", 0.6648, 0.6675, 0.0554], ["Ga", 0.8318, 0.9989, 0.054], ["Ga", 0.6677, 0.1668, 0.0556], ["Ga", 0.8319, 0.4965, 0.0545], ["Ga", 0.0013, 0.8338, 0.0552], ["Ga", 0.9987, 0.3332, 0.0536], ["N", 0.0, 0.5, 0.0682], ["N", 0.1667, 0.8333, 0.0682], ["N", 0.0, 0.0, 0.0682], ["N", 0.1667, 0.3333, 0.0682], ["N", 0.3333, 0.6667, 0.0682], ["N", 0.3333, 0.1667, 0.0682], ["N", 0.5, 0.5, 0.0682], ["N", 0.6667, 0.8333, 0.0682], ["N", 0.5, 0.0, 0.0682], ["N", 0.6667, 0.3333, 0.0682], ["N", 0.8333, 0.6667, 0.0682], ["N", 0.8333, 0.1667, 0.0682], ["Ga", 0.0, 0.5, 0.1095], ["Ga", 0.1667, 0.8333, 0.1095], ["Ga", 0.0, 0.0, 0.1095], ["Ga", 0.1667, 0.3333, 0.1095], ["Ga", 0.3333, 0.6667, 0.1095], ["Ga", 0.3333, 0.1667, 0.1095], ["Ga", 0.5, 0.5, 0.1095], ["Ga", 0.6667, 0.8333, 0.1095], ["Ga", 0.5, 0.0, 0.1095], ["Ga", 0.6667, 0.3333, 0.1095], ["Ga", 0.8333, 0.6667, 0.1095], ["Ga", 0.8333, 0.1667, 0.1095], ["N", 0.1667, 0.6667, 0.123], ["N", 0.3333, 1.0, 0.123], ["N", 0.1667, 0.1667, 0.123], ["N", 0.3333, 0.5, 0.123], ["N", 0.5, 0.8333, 0.123], ["N", 0.5, 0.3333, 0.123], ["N", 0.6667, 0.6667, 0.123], ["N", 0.8333, 1.0, 0.123], ["N", 0.6667, 0.1667, 0.123], ["N", 0.8333, 0.5, 0.123], ["N", 0.0, 0.8333, 0.123], ["N", 1.0, 0.3333, 0.123], ["Ga", 0.1667, 0.6667, 0.1642], ["Ga", 0.3333, 1.0, 0.1642], ["Ga", 0.1667, 0.1667, 0.1642], ["Ga", 0.3333, 0.5, 0.1642], ["Ga", 0.5, 0.8333, 0.1642], ["Ga", 0.5, 0.3333, 0.1642], ["Ga", 0.6667, 0.6667, 0.1642], ["Ga", 0.8333, 1.0, 0.1642], ["Ga", 0.6667, 0.1667, 0.1642], ["Ga", 0.8333, 0.5, 0.1642], ["Ga", 0.0, 0.8333, 0.1642], ["Ga", 1.0, 0.3333, 0.1642], ["N", 0.0, 0.5, 0.1777], ["N", 0.1667, 0.8333, 0.1777], ["N", 0.0, 0.0, 0.1777], ["N", 0.1667, 0.3333, 0.1777], ["N", 0.3333, 0.6667, 0.1777], ["N", 0.3333, 0.1667, 0.1777], ["N", 0.5, 0.5, 0.1777], ["N", 0.6667, 0.8333, 0.1777], ["N", 0.5, 0.0, 0.1777], ["N", 0.6667, 0.3333, 0.1777], ["N", 0.8333, 0.6667, 0.1777], ["N", 0.8333, 0.1667, 0.1777], ["Ga", 0.0, 0.5, 0.219], ["Ga", 0.1667, 0.8333, 0.219], ["Ga", 0.0, 0.0, 0.219], ["Ga", 0.1667, 0.3333, 0.219], ["Ga", 0.3333, 0.6667, 0.219], ["Ga", 0.3333, 0.1667, 0.219], ["Ga", 0.5, 0.5, 0.219], ["Ga", 0.6667, 0.8333, 0.219], ["Ga", 0.5, 0.0, 0.219], ["Ga", 0.6667, 0.3333, 0.219], ["Ga", 0.8333, 0.6667, 0.219], ["Ga", 0.8333, 0.1667, 0.219], ["N", 0.1667, 0.6667, 0.2325], ["N", 0.3333, 1.0, 0.2325], ["N", 0.1667, 0.1667, 0.2325], ["N", 0.3333, 0.5, 0.2325], ["N", 0.5, 0.8333, 0.2325], ["N", 0.5, 0.3333, 0.2325], ["N", 0.6667, 0.6667, 0.2325], ["N", 0.8333, 1.0, 0.2325], ["N", 0.6667, 0.1667, 0.2325], ["N", 0.8333, 0.5, 0.2325], ["N", 0.0, 0.8333, 0.2325], ["N", 1.0, 0.3333, 0.2325], ["H", 0.3333, 1.0, 0.254], ["H", 0.1667, 0.1667, 0.254], ["H", 0.3333, 0.5, 0.254], ["H", 0.5, 0.8333, 0.254], ["H", 0.6667, 0.6667, 0.254], ["H", 0.6667, 0.1667, 0.254], ["H", 0.8333, 0.5, 0.254], ["H", 0.0, 0.8333, 0.254], ["H", 1.0, 0.3333, 0.254], ["O", 0.4966, 0.985, 0.63], ["Pr", 0.3399, 0.6462, 0.8665], ["N", 0.1882, 0.6729, 0.6869], ["Pr", 0.4977, 0.3254, 0.6601], ["O", 0.0293, 0.2795, 0.7311], ["Hf", 0.9924, 0.201, 0.6539], ["O", 0.2102, 0.054, 0.8686], ["O", 0.3349, 0.5127, 0.677], ["N", 0.7995, 0.1285, 0.9598], ["O", 0.4638, 0.8621, 0.8505], ["O", 0.4004, 0.048, 0.8249], ["O", 0.1808, 0.6835, 0.7821], ["Pr", 0.7288, 0.4933, 0.7439], ["O", 0.1481, 0.3635, 0.7792], ["O", 0.859, 0.6994, 0.6299], ["O", 0.2817, 0.1544, 0.9268], ["Pr", 0.0441, 0.6089, 0.8226], ["Pr", 0.6553, 0.0646, 0.6692], ["O", 0.4869, 0.7313, 0.9079], ["O", 0.296, 0.5782, 0.7324], ["O", 0.8593, 0.0186, 0.676], ["Pr", 0.3874, 0.9036, 0.7874], ["N", 0.5491, 0.1863, 0.9661], ["O", 0.4864, 0.7506, 0.7909], ["O", 0.0288, 0.2795, 0.8608], ["Pr", 0.5231, 0.9091, 0.9372], ["O", 0.7561, 0.8918, 0.764], ["O", 0.6305, 0.0607, 0.792], ["Hf", 0.0624, 0.3096, 0.8189], ["O", 0.6843, 0.2781, 0.7584], ["O", 0.3456, 0.2096, 0.7912], ["N", 0.3299, 0.899, 0.7391], ["O", 0.1522, 0.3468, 0.6301], ["Pr", 0.6736, 0.9361, 0.8264], ["Pr", 0.0689, 0.7934, 0.7303], ["Hf", 0.08, 0.4631, 0.7148], ["N", 0.6476, 0.3593, 0.9101], ["O", 0.8946, 0.4458, 0.9594], ["O", 0.023, 0.8131, 0.9072], ["Pr", 0.9381, 0.8571, 0.8639], ["O", 0.6384, 0.4842, 0.7942], ["Hf", 0.8768, 0.8566, 0.6539], ["Pr", 0.2132, 0.254, 0.8849], ["O", 0.6042, 0.6304, 0.7402], ["N", 0.4367, 0.4402, 0.9066], ["O", 0.7135, 0.1559, 0.8505], ["O", 0.8701, 0.7172, 0.7635], ["Pr", 0.4846, 0.069, 0.8718], ["O", 0.9036, 0.3318, 0.9075], ["Hf", 0.5945, 0.4658, 0.8775], ["Pr", 0.8759, 0.541, 0.6638], ["Pr", 0.8161, 0.1488, 0.7583], ["O", 0.9507, 0.0997, 0.7996], ["O", 0.4237, 0.5005, 0.7836], ["Pr", 0.9416, 0.5684, 0.9038], ["O", 0.6754, 0.0389, 0.7204], ["O", 0.1071, 0.6291, 0.8699], ["O", 0.2358, 0.2669, 0.8333], ["Hf", 0.9385, 0.9085, 0.7865], ["O", 0.417, 0.9663, 0.6853], ["N", 0.0562, 0.5905, 0.6301], ["N", 0.066, 0.8933, 0.8174], ["O", 0.9447, 0.5287, 0.7244], ["Hf", 0.626, 0.6792, 0.782], ["N", 0.0113, 0.37, 0.676], ["O", 0.1416, 0.3096, 0.9611], ["N", 0.208, 0.5259, 0.824], ["O", 0.8368, 0.1712, 0.6305], ["O", 0.8144, 0.972, 0.8655], ["Hf", 0.2794, 0.569, 0.784], ["O", 0.6268, 0.781, 0.9593], ["Hf", 0.1778, 0.5347, 0.6533], ["O", 0.0155, 0.0252, 0.6315], ["O", 0.5372, 0.792, 0.689], ["Hf", 0.4422, 0.3967, 0.8161], ["Hf", 0.3651, 0.7843, 0.7096], ["O", 0.4886, 0.4933, 0.6283], ["Pr", 0.503, 0.139, 0.7251], ["N", 0.5212, 0.4709, 0.963], ["Hf", 0.7529, 0.2673, 0.937], ["Hf", 0.2385, 0.0768, 0.8261], ["Pr", 0.7479, 0.8516, 0.7158], ["Hf", 0.9829, 0.1396, 0.9465], ["O", 0.912, 0.3673, 0.8103], ["O", 0.6814, 0.8181, 0.6329], ["O", 0.992, 0.1221, 0.9061], ["Pr", 0.2128, 0.2303, 0.7523], ["O", 0.6926, 0.378, 0.6317], ["O", 0.3516, 0.9326, 0.9103], ["N", 0.6104, 0.5779, 0.6823], ["O", 0.53, 0.3138, 0.8476], ["O", 0.3389, 0.6428, 0.9592], ["Pr", 0.6656, 0.2694, 0.81], ["Hf", 0.8467, 0.1591, 0.8809], ["Hf", 0.4797, 0.3151, 0.9359], ["O", 0.0093, 0.9903, 0.9621], ["O", 0.7637, 0.7865, 0.8136], ["Hf", 0.4493, 0.512, 0.7116], ["O", 0.6646, 0.0904, 0.9075], ["N", 0.9415, 0.7965, 0.6882], ["Pr", 0.2784, 0.8943, 0.6483], ["O", 0.798, 0.6104, 0.872], ["O", 0.3309, 0.1295, 0.6326], ["O", 0.2013, 0.8571, 0.9618], ["O", 0.0659, 0.9918, 0.7519], ["Hf", 0.4721, 0.6001, 0.9393], ["O", 0.6393, 0.261, 0.6863], ["Hf", 0.1955, 0.9454, 0.9268], ["O", 0.4897, 0.5341, 0.8484], ["O", 0.3577, 0.6736, 0.6301], ["N", 0.4112, 0.3166, 0.7181], ["Hf", 0.5179, 0.6496, 0.6544]]}, "definitions": "The barrier for holes is the channel's valence edge less the insulator's, and that for electrons is the insulator's conduction edge less the channel's. By our own rule, the glass's valence edge passes over one filled level for every 20 anions, which in oxides usually puts it 0.2 to 0.7 eV under the highest, and with nitrogen can put it further. Its conduction edge passes over up to as many empty levels that are spread over fewer than ten atoms.", "run_times": ["r²SCAN and HSE06 on the channel's crystal in our DFT code (4 atoms): 11 s on 16 vCPUs (Intel Xeon).", "melt, quench and vibrations of the glass with PET-MAD, 6 runs (98 atoms): 1,657 to 2,570 s each on 4 vCPUs (AMD EPYC).", "r²SCAN relaxation of the glass in our DFT code, 6 runs (98 atoms): 226 to 1,152 s each on 16 vCPUs (Intel Xeon).", "levels of the glass in our DFT code, once with HSE06 and twice with dielectric-dependent PBE0, 6 runs (98 atoms): 618 to 1,307 s each on 16 vCPUs (Intel Xeon).", "melt and quench of the insulator on the channel with PET-MAD, 10 runs (280 atoms): 1,092 to 2,115 s each on 16 vCPUs (AMD EPYC).", "r²SCAN relaxation of the stack in our DFT code, 10 runs (370 atoms): 598 to 1,715 s each on 16 vCPUs (Intel Xeon)."]}